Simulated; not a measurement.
{"formula": "YFeO3", "space_group": "Pnma", "property": "relaxed structure and ground state", "method": {"name": "rev-vdW-DF2", "program": "VASP 6.6.1", "in_general": "The crystal is relaxed with density functional theory in VASP, a plane-wave PAW code, using rev-vdW-DF2, a nonlocal van der Waals functional, with spin. DFT starts from a learned potential's guess (PET-MAD or PET-OMat) where that lies near the starting structure, and from the starting structure too where the guess goes far. A few collinear magnetic orders are tried wherever a moment survives, and the relaxation keeps the starting symmetry unless such an order lowers it. All this is at 0 K, for perfectly ordered crystals, without zero-point energy, spin–orbit coupling or a Hubbard U. VASP gives the energies, forces and stresses, and our own optimiser moves the atoms and the cell, with the stress corrected for the finite cutoff.", "caveats": ["This functional's exchange is a GGA's, which makes a magnetic insulator's gap far too narrow, or closes it. In our test rev-vdW-DF2 gave NiCl₂ 1.0 eV, where HSE06 gave 4.2."]}, "notes": ["This functional's exchange is a GGA's, which makes a magnetic insulator's gap far too narrow, or closes it. In our test rev-vdW-DF2 gave NiCl₂ 1.0 eV, where HSE06 gave 4.2."], "structure": {"cell": {"a": 5.631, "b": 7.57, "c": 5.252}, "sites": [["Y", "4c", 0.0725, 0.25, 0.4807], ["Fe", "4a", 0, 0, 0], ["O", "4c", 0.4597, 0.25, 0.6127], ["O", "8d", 0.1936, 0.5573, 0.6912]], "relaxed_in": "rev-vdW-DF2", "starting_structure": "a measured one from the Crystallography Open Database", "before_relaxation": {"space_group": "Pnma", "cell": {"a": 5.588, "b": 7.595, "c": 5.274}, "sites": [["Y", "4c", 0.0685, 0.25, 0.4821], ["Fe", "4a", 0, 0, 0], ["O", "4c", 0.4603, 0.25, 0.6104], ["O", "8d", 0.1954, 0.5567, 0.6922]]}}, "values": {"volume_Å3_per_atom": 11.19, "density_g_per_cm3": 5.72, "formation_energy_eV_per_atom": -2.617, "band_gap_eV": 0.48, "least_direct_gap_eV": 0.48, "magnetic_order": "antiferromagnetic", "net_spin_moment_μB_per_formula_unit": 0.0, "largest_atomic_spin_moment_μB": 3.49}, "measured": ["Measured at an unlisted temperature: a = 5.588 Å, b = 7.595 Å and c = 5.274 Å (Acta Crystallographica B, 1995; COD 2101386). The relaxed volume is the same. In the measured cell, the relaxed fractional coordinates put every atom within 0.03 Å of its measured place."], "notes_on_the_results": {"notes": ["Relaxed YFeO₃: space group Pnma, 20 atoms in the primitive cell, 11.19 Å³ per atom, 5.72 g/cm³", "Neighbours: Y has 8 O at 2.23 to 2.66 Å [1 more O at 3.18 Å]. Fe has 6 O (4 at 2.00 and 2 at 2.04 Å) [FeO₆ octahedron]. O1 has 2 Fe at 2.00 Å (143° apart) and 2 Y at 2.23 and 2.29 Å. O2 has 2 Fe at 2.00 and 2.04 Å (144° apart) and 3 Y (1 at 2.28, 1 at 2.48 and 1 at 2.66 Å). The shortest Y–Fe distance is 3.06 Å, Y–Y 3.71 Å and Fe–Fe 3.79 Å.", "Formation energy: −2.617 eV per atom, from hcp Y (space group P6_3/mmc), ferromagnetic bcc Fe (space group Im-3m) and O₂ molecules.", "Magnetism: antiferromagnetic, with no net moment. Spins are opposed in all of the Fe–Fe pairs at 3.79 Å and in all at 3.85 Å. The spins form alternating (110) layers, 2.3 Å apart. The pairs that O bridges at over 140° are Fe–O–Fe at 3.79 Å (143°) and 3.85 Å (144°), all opposed. The moments within atomic spheres, whose radii are about 0.4 of each atom's shortest bond and so grow with it, are Fe ±3.49 μB.", "This is the lowest state found from 30 collinear starts. On one structure close to the final one, rougher runs with fewer k-points give the states these energies in meV per Fe, by the share of Fe–Fe pairs that are opposed: this order (all at 3.79 Å and all at 3.85 Å), −194; none at 3.79 Å and all at 3.85 Å, −104; half at 3.79 Å and half at 3.85 Å, −50; all at 3.79 Å and none at 3.85 Å, −31; parallel, 0. With each relaxed and with the full k-points, this state lies 133 meV per Fe below parallel spins. The list leaves out further states, from −26 up. In the list, the states at −104, −50, −31 and 0 are metals.", "Band gap (rev-vdW-DF2): 0.48 eV, direct, at the zone-boundary point k = (0, 0.5, 0.5). Here k is in the reciprocal axes of the conventional cell."]}, "run_times": {"this_calculation": ["VASP, rev-vdW-DF2 single point, 40 runs: from 87 s (20 atoms, 24 k-points, spin-polarised, light settings) to 1.8 h (40 atoms, 32 k-points, spin-polarised, light settings) on 32 vCPUs, summing to 12 h.", "The learned potential PET-OMat, finite-difference Hessian to precondition DFT's relaxation, 10 runs: from 9 s to 16 s (both of those: 20 atoms) on 4 vCPUs, summing to 2.1 min.", "VASP, rev-vdW-DF2 relaxation, 8 runs (spin-polarised): from 28 min (20 atoms, 54 k-points, 7 steps) to 9.4 h (40 atoms, 50 k-points, 12 steps) on 32 vCPUs, summing to 20 h.", "VASP, rev-vdW-DF2 relaxation, unfinished, 2 runs (40 atoms, 48 k-points, spin-polarised): 10 h each on 32 vCPUs (AMD EPYC).", "VASP, rev-vdW-DF2 single point with band energies (20 atoms, 96 k-points, bands at 194 k-points, spin-polarised): 21 min on 32 vCPUs (AMD EPYC).", "Together these used 1652 vCPU-hours."]}}